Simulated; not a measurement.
{"film": "amorphous In–Ga oxide (In:Ga = 1:2)", "defect": "one H in an oxygen vacancy", "method": "Plane-wave PAW DFT in VASP 6.6.1, with the potentials In_d, Ga_d_GW, Zn, O and H, at 450 eV, in a periodic amorphous cell of about 72 metal atoms, made self-consistent at the one k-point (¼, ¼, ¼). Each run begins with a rough one in PBEsol, which in a charged cell gives a BRMIX warning, as it starts from neutral atoms. Every run is a single point at a structure that r²SCAN relaxed in our DFT code, in a cell that a learned potential had quenched. A defect's structure is a minimum from a search about one site. It needn't be the lowest there, nor its charge the stable one. The cell has one defect for about 100 O, and a uniform background cancels any charge. Its O are matched to the perfect film's by the least movement, which also names any vacant site, and a distance from the defect is from the nearest of that site and its H. r²SCAN and LAK are meta-GGAs, and HSE06 is a screened hybrid. A shift is a core electron's binding energy, as XPS sees it, less its element's mean in the perfect cell. An initial-state shift has no hole, and is that of the depth of r²SCAN's 1s level, for the metals too. A shift with the hole comes from the cost in total energy of taking an electron from one atom's O 1s, In 3d, Ga 2p or Zn 2p shell and out of the cell, while the valence electrons relax, without spin, and the atoms and the other core electrons are held. That cost less the 1s level's depth is set against its mean over eight O, or two atoms of that metal, drawn at random from the perfect cell, and the difference is added to the initial-state shift. A defect's cell is aligned with the perfect one on the levels of the half of the atoms that lie furthest from the defect. The atoms described are any hydroxyl's O, the nearest metal to any H on metal and, where electrons are trapped, the nearby metal or pair of metals whose spheres gain most s electrons in r²SCAN. Beside an H, those must also match the metals that hold the electrons in our DFT code. If that leaves no O or no metal, the most changed one is added, which is that within 4 Å whose 1s level the defect moves most, up or down. In, Ga and Zn count as bonded to O within 2.65, 2.35 and 2.5 Å, and to H within 2.45, 2.2 and 2.25, and H to O within 1.3.", "film's_making": "The film is modelled by 8 cubic, periodic and stoichiometric cells of 180 atoms, with no surface and no hydrogen of their own. A learned potential cooled each from a melt, at 10 K/ps from 1,900 to 700 K, at no pressure. r²SCAN relaxed the cells to zero pressure, though a cube keeps a shear stress of about 1 GPa, and aged them: it put a vacancy (neutral, and +2) or a proton at each O, or a hydride beside each metal atom, relaxed, undid that and relaxed again, and kept any form that was over 0.04 eV lower with no O–O or metal–metal bond. A wider search can still find lower ones. A sputtered or ALD film isn't made so, and its structure may differ.", "known_errors": "An initial-state shift can have the wrong sign beside a defect: in our first 450 or so defects, r²SCAN's hole added 0.4 to 1.0 eV at a hydroxyl, and took 0.3 to 1.0 eV from a metal with trapped electrons, 0.2 ± 0.1 from a hydride's metal and 0.1 ± 0.2 from an O beside a vacancy. Beside a charged defect that was alone, with no free carriers, the shifts would be roughly 0.2 eV higher for each positive charge and lower for each negative one, which can be 100% of them, and that isn't added. The few drawn atoms leave the zero of the shifts with a hole unsure by about 0.04 eV, or 8% of a shift of 0.5 eV. In five defects' cells, a cutoff of 600 eV or four k-points moved r²SCAN's shifts by at most 0.01 eV, or 2% of their mean size. Between gases, such shifts were within about 5% of those of PySCF with all electrons, though each metal had only two or three gases. No larger cell was tried, and no second code has repeated a film.", "lab_check": "Against hydroxyls' measured O 1s shifts in eight crystalline hydroxides and oxyhydroxides, r²SCAN's were 14% (0.16 eV) off on average, mostly too small, which passes our bar of 25%. LAK's and HSE06's were 12% off. In amorphous InGaZnO₄, ZnGa₂O₄ and ZnAl₂O₄, seven separations of O 1s from a metal's line, less the same in that metal's own oxide, were 92% (0.23 eV) off in r²SCAN, which misses that bar, though the sources themselves scatter by 0.1 to 0.3 eV. The shifts of metal–metal bonds in GaSe and InSe had the right sign and were 33% too small, but are too few for a test. No shift at a vacancy or a hydride was checked.", "series": "XPS shifts: single H atoms in oxygen vacancies in amorphous In–Ga oxide (In:Ga = 1:2)", "cell": {"name": "cell 2, site 166", "atoms_with_no_defect": "In24 Ga48 O108", "side_Å": 13.1, "film's_density_g/cm³": 5.82}, "charge": "−1", "hydrogen_is": "H on metal", "metals_about_the_vacant_site_in_the_perfect_film": "Ga4", "atoms_within_4_Å_of_the_defect_or_described_below,_by_their_numbers_in_this_cell,_xyz_in_Å": "the vacant site: 0.37 -0.17 -0.07; H 179: 0.00 0.00 0.00; Ga 51: 0.72 1.43 0.48; Ga 56: -0.86 0.36 -1.55; Ga 55: 1.27 -1.85 -1.10; Ga 48: 0.22 -1.26 1.88; O 95: -0.60 -1.51 -1.68; O 103: 1.29 0.28 2.08; O 113: 0.99 -2.38 0.67; O 140: -0.19 2.13 -1.14; O 118: 1.71 -0.34 -2.36; O 74: 2.46 1.56 -0.11; O 88: -1.57 -1.03 1.96; O 82: -2.59 0.38 -0.85; O 168: -0.21 2.34 1.74; Ga 43: -2.77 -0.03 0.97; O 107: 3.25 -1.43 -0.53; Ga 42: 3.64 0.20 0.27; O 108: -0.85 0.81 -3.38; Ga 31: 0.88 1.69 3.28; In 12: 2.23 2.77 -1.86; Ga 49: 0.98 0.46 -3.95; O 143: 1.01 -1.92 3.45; O 138: -3.12 1.44 2.02; O 119: 1.82 -3.08 -2.39; In 0: 1.28 5.21 -2.68", "about_this_form": ["A wider search in r²SCAN has since found a lower form at this site and charge.", "In r²SCAN this form's highest filled level lies over the conduction edge or within 0.3 eV of it, so in a larger cell the band may take its electrons.", "Its H is bonded as at charge +1, and metals nearby trap the two further electrons. Except in Ga-rich films with no In, such forms nearly always lie over their site's form at +1 in HSE06, even with the Fermi level at the conduction edge."], "atoms": [{"line": "O 1s of atom 113", "is": "the most changed O within 4 Å", "neighbours_(and_how_many_O_each_metal_has)": "Ga at 1.82 Å (4 O), Ga at 1.87 Å (5 O), Ga at 2.10 Å (5 O)", "from_the_defect_Å": 2.42, "in_the_perfect_film": "Ga at 1.86 Å (5 O), Ga at 1.89 Å (6 O), Ga at 1.94 Å (5 O)", "moved_from_there_Å": 0.19, "initial-state_shift_in_r²SCAN_eV": -0.02, "of_which_the_change_from_the_perfect_film_eV": 0.62, "shift_with_the_hole_eV": {"r²SCAN": 0.05, "LAK": 0.06, "HSE06": 0.05}}, {"line": "Ga 2p of atom 51", "is": "the nearest metal to an H on metal", "neighbours": "O at 1.80, 1.84, 1.99 and 2.05 Å; H at 1.68 Å; nearest metal Ga at 2.79 Å", "from_the_defect_Å": 1.68, "in_the_perfect_film": "O at 1.81, 1.84, 1.88 and 1.89 Å; nearest metal Ga at 2.82 Å", "moved_from_there_Å": 0.36, "initial-state_shift_in_r²SCAN_eV": 0.25, "of_which_the_change_from_the_perfect_film_eV": 0.3, "shift_with_the_hole_eV": {"r²SCAN": 0.12, "LAK": 0.07, "HSE06": 0.11}}, {"line": "In 3d of atom 12", "is": "a metal with a share of the trapped electrons", "neighbours": "O at 2.11, 2.14, 2.14 and 2.60 Å; nearest metal In at 2.75 Å", "from_the_defect_Å": 3.91, "in_the_perfect_film": "O at 2.05, 2.08, 2.10, 2.19 and 2.20 Å; nearest metal Ga at 2.99 Å", "moved_from_there_Å": 1.85, "s_electrons_gained_in_r²SCAN": 0.19, "initial-state_shift_in_r²SCAN_eV": -0.38, "of_which_the_change_from_the_perfect_film_eV": -0.34, "shift_with_the_hole_eV": {"r²SCAN": -0.93, "LAK": -0.98, "HSE06": -1.02}}, {"line": "In 3d of atom 0", "is": "a metal with a share of the trapped electrons", "neighbours": "O at 2.11, 2.17, 2.19, 2.24 and 2.27 Å; nearest metal In at 2.75 Å", "from_the_defect_Å": 6.0, "in_the_perfect_film": "O at 2.04, 2.11, 2.12, 2.13 and 2.19 Å; nearest metal Ga at 3.02 Å", "moved_from_there_Å": 0.26, "s_electrons_gained_in_r²SCAN": 0.06, "initial-state_shift_in_r²SCAN_eV": -0.54, "of_which_the_change_from_the_perfect_film_eV": -0.38, "shift_with_the_hole_eV": {"r²SCAN": -0.98, "LAK": -1.05, "HSE06": -1.1}}], "other_atoms_within_4_Å": {"columns": "the atom (and its neighbours), its distance from the defect in Å, its initial-state shift in r²SCAN, and the change in that from the perfect film, in eV", "rows": ["Ga 56 (4 O and 1 H, was 5 O) 1.80 0.58 0.52", "Ga 55 (5 O, was 6 O) 2.16 0.14 0.26", "Ga 48 (4 O, was 5 O) 2.25 0.16 0.46", "O 95 (Ga3) 2.31 0.36 0.53", "O 103 (InGa3, was InGa2) 2.38 0.35 0.32", "O 140 (InGa3, was Ga3) 2.43 0.44 0.35", "O 118 (InGa2, was In2Ga2) 2.65 -0.63 -0.51", "O 74 (InGa2) 2.71 0.33 -0.06", "O 88 (Ga3) 2.71 0.45 0.40", "O 82 (InGa2) 2.75 0.82 0.20", "O 168 (InGa2) 2.92 -0.28 -0.11", "Ga 43 (4 O) 2.94 0.36 0.20", "O 107 (In2Ga2, was InGa2) 3.17 -0.10 0.10", "Ga 42 (4 O) 3.31 -0.26 -0.30", "O 108 (Ga3) 3.58 0.59 0.10", "Ga 31 (5 O) 3.80 0.07 0.09", "Ga 49 (5 O) 3.97 0.04 -0.07", "O 143 (InGa2) 3.99 0.39 0.55", "O 138 (In2Ga) 3.99 0.05 0.07", "O 119 (InGa2) 4.00 -0.22 -0.02"]}, "initial-state_shifts_in_r²SCAN_of_the_cell's_107_O": {"mean_change_from_the_perfect_film_of_the_14_within_4_Å_eV": 0.18, "greatest_eV": {"here": 0.9, "at_the_same_sites_in_the_perfect_film": 0.82}, "number_over_+0.8_eV": {"here": 3, "at_the_same_sites_in_the_perfect_film": 1}}, "rough_addition_to_the_shifts_beside_the_defect_if_it_were_alone,_with_no_background_or_free_carriers,_as_a_point_charge_in_the_film's_calculated_static_permittivity_eV": -0.21, "mean_seconds_for_one_hole_on_16_vCPUs,_with_the_last_two_starting_from_r²SCAN's_orbitals": {"the start in PBEsol": 305, "r²SCAN": 476, "LAK": 623, "HSE06": 3357}, "run_times": ["r²SCAN ground state, with core levels and field gradients, in VASP, 2 runs (180 atoms): 780 to 805 s each on 16 vCPUs (AMD EPYC).", "single points with a core hole in r²SCAN, then LAK, then HSE06, in VASP, 4 runs (180 atoms): 3,730 to 5,284 s each on 16 vCPUs (AMD EPYC, Intel Xeon).", "LAK ground state, with core levels and field gradients, in VASP (180 atoms): 938 s on 16 vCPUs (Intel Xeon).", "HSE06 ground state, with core levels and field gradients, in VASP (180 atoms): 3,425 s on 16 vCPUs (AMD EPYC)."]}